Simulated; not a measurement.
{"formula": "CaMn6SiO12", "space_group": "I4_1/acd", "property": "effective masses", "method": {"name": "r²SCAN+U without spin–orbit coupling or phonons, as the bare bands' conductivity masses, averaged over each edge's carriers at 300 K", "program": "The DFT code and BoltzTraP2 26.3.1", "known_error": "We have no test on magnets, whose masses depend strongly on the functional and the U."}, "notes": ["A carrier's mass is the harmonic mean over directions.", "The distance to the next band is the least at one k-point, among the states within 0.1 eV of the edge.", "A density-of-states mass is that of one band with both spins which would hold as many carriers.", "The moments are held in their order, which a real crystal may have lost at 300 K. Another order, even of nearly the same energy, can halve or double a heavy mass.", "These masses can depend strongly on the U, and with the same U two codes differed by a quarter in one of our tests. Real carriers in such a crystal may hop as small polarons, which are left out.", "Coordinates of k are in the reciprocal axes of the conventional cell.", "The remaining notes are on the crystal's structure and ground state.", "In our tests on oxides, the gap in r²SCAN with a U missed measured ones by 0.5 eV on average, and was about as often too wide as too narrow.", "r²SCAN+U can choose the wrong magnetic order, or give one to a crystal that really has none."], "caution": "Some of these results are doubtful; see the notes after them.", "structure": {"origin_choice": 2, "cell": {"a": 9.495, "c": 18.913}, "sites": [["Ca", "8b", 0, 0.25, 0.125], ["Mn", "16c", 0, 0, 0], ["Mn", "16e", 0.0282, 0, 0.25], ["Mn", "16f", 0.2373, 0.4873, 0.125], ["Si", "8a", 0, 0.25, 0.375], ["O", "32g", 0.0818, 0.1376, 0.9247], ["O", "32g", 0.1161, 0.0958, 0.698], ["O", "32g", 0.1416, 0.0798, 0.0566]], "relaxed_in": "r²SCAN+U (U = 1.7 eV on Mn)", "starting_structure": "a measured one from the Crystallography Open Database"}, "values": {"electron_mass_mₑ": 3.0, "electron_masses_by_direction_mₑ": {"in the ab plane": 2.7, "along c": 3.6}, "electron_density_of_states_mass_mₑ": 3.2, "effective_density_of_conduction_states_at_300_K_per_cm3": 1.5e+20, "conduction_bottom_at": "near k = (0.43, 0.43, 0)", "distance_to_the_next_conduction_band_of_its_spin_eV": 0.0, "distance_to_the_conduction_bottom_of_the_other_spin_eV": 1.78, "hole_mass_mₑ": 3.0, "hole_masses_by_direction_mₑ": {"in the ab plane": 3.4, "along c": 2.5}, "hole_density_of_states_mass_mₑ": 2.3, "effective_density_of_valence_states_at_300_K_per_cm3": 8.5e+19, "valence_top_at": "Γ", "distance_to_the_next_valence_band_of_its_spin_eV": 0.0, "distance_to_the_valence_top_of_the_other_spin_eV": 1.22}, "ground_state": {"method": "r²SCAN+U", "program": "dft", "energy_above_hull_meV_per_atom": 0, "magnetic_order": "ferromagnetic"}, "notes_on_the_results": {"notes": ["The gap of these bands, 0.79 eV, is well under HSE06's, 2.19, but HSE06 can overstate the gaps of such compounds, so either may be the nearer.", "The remaining notes are on the crystal's structure and ground state.", "The gap depends on the magnetic order: on the k-points of the final runs in r²SCAN+U, an order with opposed spins at +19.2 meV per Mn has a gap about 0.4 eV wider than the given order's."]}, "run_times": {"this_property": ["r²SCAN+U single point with band energies, 12 runs (80 atoms, 64 k-points, spin-polarised): from 49 s (bands at 1 k-point) to 6.7 min (bands at 108 k-points) on 16 vCPUs (AMD EPYC), summing to 51 min.", "BoltzTraP2, band interpolation and Boltzmann transport (80 atoms, 17 bands, 297 irreducible k-points): 9 s on 4 vCPUs (AMD EPYC).", "Together these used 14 vCPU-hours."]}}